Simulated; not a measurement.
{"formula": "Li4CeNp3S8", "space_group": "R-3m", "property": "magnetic ground state among collinear orders", "method": {"name": "r²SCAN", "program": "dft", "known_error": "On compounds of Ce, Yb and the actinides in our tests, it told rightly whether a magnet has a net moment or is an antiferromagnet in 29 of 41, and gave moments to 30 of 43 that have no magnetic order."}, "notes": ["The moments are spins alone, and a site's is that within a sphere whose radius is about 0.4 of its atom's shortest bond.", "A label such as S1 counts that element's sites, in the structure's order.", "r²SCAN leaves the 4f electron of trivalent Ce at the Fermi level, which can make an insulator a metal. A partly filled 4f shell has several states in r²SCAN, and a calculation can end in one that is up to 0.1 eV per atom above the lowest.", "A partly filled 5f shell has several states in r²SCAN, and a calculation can end in one that is up to 0.1 eV per atom above the lowest, with another gap and another ranking of the magnetic orders.", "The moments on neptunium are the spins alone, without the orbital moment, which opposes the spin and is usually as large or larger. The real moments on neptunium, and their order, may be quite different, or they may vanish.", "The fillings of the 5f orbitals in these states weren't compared, so some of the difference between them may not be a coupling of the spins.", "r²SCAN puts the filled 5f levels of neptunium too high and the empty ones too low, so the real gap may be much wider than r²SCAN's.", "The moment on Ce is the spin alone, without the orbital moment, which opposes the spin and is usually larger."], "caution": "Some of these results are doubtful; see the notes after them.", "values": {"magnetic_order": "ferrimagnetic", "kind_of_order_is_decided_in_this_method": false, "net_moment_μB_per_formula_unit": 11.0, "magnetisation_T": 0.37, "site_moments_μB": {"Ce": -0.94, "Np": 3.63, "S1": -0.04}, "list_of_orders": [{"order": "the ground state's order (spins opposed in none of the Np–Np pairs at 4.04 Å, none at 6.60 Å and all of the Ce–Np pairs at 4.04 Å)", "energy_meV_per_magnetic_atom": -60}, {"order": "spins opposed in 2/3 of the Np–Np pairs at 4.04 Å, 2/3 at 6.60 Å and 1/3 of the Ce–Np pairs at 4.04 Å", "energy_meV_per_magnetic_atom": -60}, {"order": "spins opposed in 2/3 of the Np–Np pairs at 4.04 Å, 1/3 at 6.60 Å and 1/3 of the Ce–Np pairs at 4.04 Å", "energy_meV_per_magnetic_atom": -52}, {"order": "parallel spins", "energy_meV_per_magnetic_atom": 0}]}, "structure": {"cell": {"a": 8.102, "c": 18.536}, "sites": [["Li", "3a", 0, 0, 0], ["Li", "9e", 0.5, 0, 0], ["Ce", "3b", 0, 0, 0.5], ["Np", "9d", 0.5, 0, 0.5], ["S", "6c", 0, 0, 0.2504], ["S", "18h", 0.1652, 0.8348, 0.0817]], "relaxed_in": "r²SCAN", "starting_structure": "a calculated one from the Alexandria database"}, "ground_state": {"method": "r²SCAN", "program": "dft", "energy_above_hull_meV_per_atom": 32}, "notes_on_the_results": {"notes": ["By their coarse meshes of k-points, the list's energies can be several meV off.", "The magnetic order is undecided, since the lowest states are too close to rank with confidence. One of them has a net moment of 5.0 μB per formula unit, and the values are for another. Spins are opposed in all of the Ce–Np pairs at 4.05 Å and in none of the Np–Np pairs at 4.05 Å.", "This is the lowest state found from nine collinear starts. The list's distances and energies, per Ce or Np atom, are from rougher runs with fewer k-points, on the structure relaxed from parallel spins. With the two compared states relaxed and with the full k-points, this state lies 59 meV per Ce or Np atom below parallel spins. The list leaves out further states, from −42 up. In the list, the state at 0 is a metal.", "Its bands and formation energy have no values with spin–orbit coupling, since the run with it ended with other moments than the run without, which may or may not be the coupling's doing.", "The sizes of their spin moments in μB with the coupling, and in brackets without it, are: Ce 1.03 (0.94), Np 3.50 (3.63), net 12.62 (11.00) per formula unit."]}}